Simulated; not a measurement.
{"property": "hyperfine couplings of a paramagnetic defect, as ESR and ENDOR would see them", "host": "hafnon, HfSiO₄", "formula": "HfSiO4", "defect": "F on a site of O next to F on a site of O", "symbol": "F_O–F_O", "charge": 1, "spin_S": "1/2", "method": "Every coupling is calculated by DFT, and not measured, in the plane-wave PAW program VASP 6.6.1 (a patched build), with the tensors as in Szász, Hornos, Marsman and Gali (Phys. Rev. B 88, 075202). Each is under its method's name: the screened hybrid HSE06; DD-PBE0, an unscreened hybrid with a share of 1/ε∞ = 0.269 of exact exchange (with ε∞ from r²SCAN in our DFT code); the meta-GGA r²SCAN; or the GGA PBEsol. With less exact exchange a trapped carrier tends to spread further. The cell has 180 sites, on r²SCAN's lattice from our DFT code, with the Γ point alone, a cutoff of 400 eV and the PAW files F, Hf_sv, O and Si_GW. The starting structure and the spin came from an earlier search over sites, shapes and spins, in r²SCAN and HSE06 in our DFT code. HSE06 relaxed it at that spin, aiming at forces under 0.05 eV/Å. Each method was then made self-consistent at that one structure and spin, from HSE06's orbitals. The contact term includes VASP's perturbative term for the core's polarisation at F and O, which VASP finds with a GGA's potential in every method. It leaves out the frozen core's polarisation at Hf and Si. No quadrupole coupling is given for Hf, as the field gradient there depends too much on the PAW file or on spin–orbit coupling. The calculation is scalar-relativistic, with no spin–orbit coupling, and so has no g shift and no orbital term. It has no vibrations either. Nuclear spins, moments and abundances are from EasySpin's table, after Stone (IAEA INDC(NDS)-0658 and 0650).", "lab_check": "For nuclei other than transition-metal guests' own, the method passed its check against 73 measured couplings of 45 centres: HSE06's median error in a coupling's size was 7%, with 65 within 30%. DD-PBE0's was 7%, r²SCAN's 10% and PBEsol's 19%. HSE06's median error in 16 measured quadrupole couplings' sizes was 8%, and 58 of 71 centres had the point group of their source's model. Signs weren't checked, and many of the measured values were read from abstracts or from others' tables. Another 8 measured centres have no finished calculation.", "known_error": "In tests in HSE06 on a few centres, the largest coupling of the atom with the most spin changed by up to 7% in a cell twice as large (5 centres, in SiC, AlN, Si₃N₄ and HfO₂), by up to 3% with a higher cutoff and finer grids (9 centres), and by under 1% when relaxed further (10). In the first two of those tests, weaker couplings changed by up to 11% and 6%. All of those were at the Γ point. For five more centres in smaller cells of InGaZnO₄, In₂O₃ and ZnO, three of them at a mean-value point, the higher cutoff and finer grids changed none by over 4%. In narrower gaps the spin reaches further, and the errors are larger: for Se⁺ in Si, in PBEsol, 512 sites on a mesh changed the nearest Si's coupling by about 20%, and a weaker one by over a factor of two. Each PAW file was tested on a few small radicals or free ions, against all-electron X2C in PySCF in the same functional, with the coupling's operator by our own code. Each isotope below has VASP's error in a for the worst test with s-like spin, and for the worst with pure p or d spin, whose a comes from polarisation alone, where there was such a test. Those errors are percentages of the all-electron HSE06 value, and a positive one lies on the side away from zero. With p or d spin, much of r²SCAN's and PBEsol's difference from HSE06 in a is this error in the core's treatment, so b and the atoms' spins compare the functionals more fairly. The field gradients weren't tested in that way. Quadrupole couplings of B, Zn, Ga, Ge and In may be somewhat off. Searching 61 defects again, with three times the random moves, found a lower state at 7 of their 183 stable charges (4%).", "definitions": "Couplings are for H = S·A·I, with the state's whole spin S, and include the sign of the isotope's magnetic moment. The isotropic part a is the contact term. The axial part b is half of the dipolar principal value of largest size, so an axial tensor has a + 2b along its axis and a − b across it. At g = 2, 28.0 MHz splits a line by 1 mT. Vzz is the electric field gradient's principal value of largest size, and η is |Vxx − Vyy|/|Vzz|. In the methods other than HSE06, b and Vzz are from the principal values whose axes lie nearest to HSE06's. An atom's spin is the net spin, in electrons, of all the space that is nearer to it than to any other atom, so a vacancy's is shared among its neighbours. The parts by angular momentum are those within its PAW sphere, which misses much of a diffuse orbital and can take in some of a neighbour's. Places are in Å from the defect's middle. They and the axes are in the Cartesian frame of the primitive cell below. A small v is a vacancy.", "notes": ["In the search this charge was never the lowest, at any Fermi level in the gap, so it would be seen only out of equilibrium, as after light or irradiation."], "structure_in_HSE06": {"in_words": "One F lies 0.52 Å from a 3-fold site of O, with 1 Si at 1.79 Å and 2 Hf at 2.22 to 2.35 Å. One F lies 0.51 Å from a 3-fold site of O, with 1 Si at 1.79 Å and 2 Hf at 2.22 to 2.36 Å. Those two atoms are 3.46 Å apart.", "atoms_as_element_x_y_z_spin": ["F -0.89 0.89 1.19 0.11", "F 0.89 -0.89 -1.19 0.11", "Si -0.32 -0.32 0.00 0.56", "Hf 3.03 -0.40 -1.51 0.00", "Hf -0.40 3.03 1.51 0.00", "Hf -0.42 -0.43 3.09 0.00", "Hf -0.43 -0.42 -3.09 0.00", "O 1.69 -0.37 -3.38 0.00", "O -0.38 1.69 3.38 0.00", "O -1.50 -0.39 -1.12 0.04", "O -0.39 -1.50 1.12 0.04", "O -2.49 -0.43 2.63 0.00", "O -0.43 -2.49 -2.63 0.00", "O -1.60 2.91 -0.40 0.00", "O 2.90 -1.60 0.40 0.00", "O -2.47 2.95 1.92 0.00", "O 2.95 -2.46 -1.91 0.00", "O 0.82 -3.64 -0.43 0.00", "O -3.64 0.82 0.43 0.00"]}, "spin_on_all_atoms_by_element": {"HSE06": {"F": 0.22, "Hf": 0.01, "O": 0.19, "Si": 0.57}, "DD-PBE0": {"F": 0.22, "Hf": 0.01, "O": 0.19, "Si": 0.57}, "r²SCAN": {"F": 0.22, "Hf": 0.02, "O": 0.19, "Si": 0.57}, "PBEsol": {"F": 0.22, "Hf": 0.03, "O": 0.21, "Si": 0.54}}, "isotopes": {"¹⁹F": {"I": "1/2", "γ/2π_MHz/T": 40.078, "natural_abundance_percent": 100.0, "tests_on_radicals": {"with s-like spin": {"all_electron_a_in_HSE06_MHz": 999, "VASP's_error_percent": {"HSE06": -1, "r²SCAN": 7, "PBEsol": 0}}, "with pure p spin": {"all_electron_a_in_HSE06_MHz": 153, "VASP's_error_percent": {"HSE06": 32, "r²SCAN": 205, "PBEsol": 59}}, "VASP's_error_in_b_in_HSE06_percent": 1}}, "²⁹Si": {"I": "1/2", "γ/2π_MHz/T": -8.465, "natural_abundance_percent": 4.6832, "tests_on_radicals": {"with s-like spin": {"all_electron_a_in_HSE06_MHz": -416, "VASP's_error_percent": {"HSE06": 1, "r²SCAN": -5, "PBEsol": 2}}, "with pure p spin": {"all_electron_a_in_HSE06_MHz": -145, "VASP's_error_percent": {"HSE06": 3, "r²SCAN": -15, "PBEsol": 8}}, "VASP's_error_in_b_in_HSE06_percent": -1}}, "¹⁷O": {"I": "5/2", "γ/2π_MHz/T": -5.774, "Q_barn": -0.0256, "natural_abundance_percent": 0.038, "tests_on_radicals": {"with s-like spin": {"all_electron_a_in_HSE06_MHz": -275, "VASP's_error_percent": {"HSE06": 3, "r²SCAN": 15, "PBEsol": 6}}, "with pure p spin": {"all_electron_a_in_HSE06_MHz": -58.8, "VASP's_error_percent": {"HSE06": 5, "r²SCAN": 69, "PBEsol": 19}}, "VASP's_error_in_b_in_HSE06_percent": 2}}, "¹⁷⁷Hf": {"I": "7/2", "γ/2π_MHz/T": 1.728, "Q_barn": 3.37, "natural_abundance_percent": 18.6, "tests_on_radicals": {"with pure d spin": "none", "with s-like spin": {"all_electron_a_in_HSE06_MHz": 511, "VASP's_error_percent": {"HSE06": 10, "r²SCAN": 10, "PBEsol": 12}}, "VASP's_error_in_b_in_HSE06_percent": -7}}}, "about_the_shells": "No symmetry was imposed on the runs. The approximate point group has those of the crystal's operations that keep the nearby atoms within 0.07 Å (0.2 Å in a flexible network, if its bonds match), and the main spins and their couplings within 15%, in HSE06 or on a mesh if one was run. Spins and tensors are averaged over it, since the supercell and its k-point often have less symmetry than the defect. Where they split like nuclei by more than that, the group found is too low. A shell is the nuclei of one element that lie about as far from the defect's middle and whose principal values match within about 5% of the largest, by symmetry or by chance. Its values are their mean, and its place, neighbours and axis are those of one of them. Only the defect's own atoms, those with the most spin and the most strongly coupled are given, and none that lies nearly as close to the defect's image in the next cell. The values are for one frozen structure, whose spin can be gathered on fewer atoms than ESR finds. A real centre that hops or tunnels between like distortions shows their average, and one on another of the host's sites may differ.", "approximate_point_group": "C2", "shells": [{"nucleus": "¹⁹F", "count": 2, "role": "the defect's own", "place_Å": "-0.89 0.89 1.19", "from_the_nearest_atom_with_the_most_spin_Å": 1.79, "neighbours": "1 Si at 1.79 Å and 2 Hf at 2.22 to 2.35 Å", "spin_on_each_atom": {"HSE06": 0.11, "DD-PBE0": 0.11, "r²SCAN": 0.109, "PBEsol": 0.111}, "spin_in_its_sphere_in_HSE06": {"s": 0.009, "p": 0.06}, "isotropic_a_MHz": {"HSE06": 928, "DD-PBE0": 932, "r²SCAN": 946, "PBEsol": 911}, "core's_part_of_a_in_HSE06_MHz": -88.0, "axial_b_MHz": {"HSE06": 150, "DD-PBE0": 150, "r²SCAN": 151, "PBEsol": 144}, "principal_values_in_HSE06_MHz": [1227, 783, 774], "axis_of_b_in_HSE06": "0.71 -0.27 -0.65"}, {"nucleus": "²⁹Si", "count": 1, "role": "the one with the most spin in HSE06", "place_Å": "-0.32 -0.32 0.00", "neighbours": "2 O at 1.63 Å and 2 F at 1.79 Å", "spin_on_each_atom": {"HSE06": 0.562, "DD-PBE0": 0.564, "r²SCAN": 0.562, "PBEsol": 0.526}, "spin_in_its_sphere_in_HSE06": {"s": 0.145, "p": 0.146, "d": 0.016}, "isotropic_a_MHz": {"HSE06": -1380, "DD-PBE0": -1385, "r²SCAN": -1367, "PBEsol": -1302}, "axial_b_MHz": {"HSE06": -52.8, "DD-PBE0": -53.0, "r²SCAN": -52.5, "PBEsol": -47.6}, "principal_values_in_HSE06_MHz": [-1485, -1330, -1324], "axis_of_b_in_HSE06": "0.71 0.71 0.00"}, {"nucleus": "¹⁷O", "count": 2, "place_Å": "-1.50 -0.39 -1.12", "from_the_nearest_atom_with_the_most_spin_Å": 1.63, "neighbours": "1 Si at 1.63 Å and 2 Hf at 2.19 to 2.24 Å", "spin_on_each_atom": {"HSE06": 0.04, "DD-PBE0": 0.04, "r²SCAN": 0.039, "PBEsol": 0.043}, "spin_in_its_sphere_in_HSE06": {"s": 0.004, "p": 0.028}, "isotropic_a_MHz": {"HSE06": -38.3, "DD-PBE0": -38.3, "r²SCAN": -39.0, "PBEsol": -39.4}, "core's_part_of_a_in_HSE06_MHz": 4.46, "axial_b_MHz": {"HSE06": -6.67, "DD-PBE0": -6.7, "r²SCAN": -6.56, "PBEsol": -6.59}, "principal_values_in_HSE06_MHz": [-51.6, -31.6, -31.5], "axis_of_b_in_HSE06": "0.70 0.55 0.45", "quadrupole_coupling_eQVzz/h_MHz": {"HSE06": -3.36, "DD-PBE0": -3.37, "r²SCAN": -3.17, "PBEsol": -3.07}, "η_in_HSE06": 0.98}, {"nucleus": "¹⁷O", "count": 2, "place_Å": "2.88 0.81 0.37", "from_the_nearest_atom_with_the_most_spin_Å": 3.41, "neighbours": "1 Si at 1.63 Å and 2 Hf at 2.13 to 2.24 Å", "spin_on_each_atom": {"HSE06": 0.032, "DD-PBE0": 0.032, "r²SCAN": 0.032, "PBEsol": 0.032}, "spin_in_its_sphere_in_HSE06": {"s": 0.001, "p": 0.01}, "isotropic_a_MHz": {"HSE06": -12.3, "DD-PBE0": -12.4, "r²SCAN": -13.9, "PBEsol": -12.9}, "core's_part_of_a_in_HSE06_MHz": 1.61, "axial_b_MHz": {"HSE06": -2.44, "DD-PBE0": -2.47, "r²SCAN": -2.73, "PBEsol": -2.26}, "principal_values_in_HSE06_MHz": [-17.2, -9.95, -9.85], "axis_of_b_in_HSE06": "0.98 0.17 0.09", "quadrupole_coupling_eQVzz/h_MHz": {"HSE06": -2.57, "DD-PBE0": -2.58, "r²SCAN": -2.38, "PBEsol": -2.31}, "η_in_HSE06": 0.89}, {"nucleus": "¹⁷⁷Hf", "count": 2, "place_Å": "-3.66 -0.39 -1.48", "from_the_nearest_atom_with_the_most_spin_Å": 3.66, "neighbours": "8 O at 2.11 to 2.27 Å", "spin_on_each_atom": {"HSE06": 0.005, "DD-PBE0": 0.005, "r²SCAN": 0.005, "PBEsol": 0.007}, "spin_in_its_sphere_in_HSE06": {"d": 0.004}, "isotropic_a_MHz": {"HSE06": 7.25, "DD-PBE0": 7.17, "r²SCAN": 6.78, "PBEsol": 9.08}, "axial_b_MHz": {"HSE06": 0.52, "DD-PBE0": 0.52, "r²SCAN": 0.48, "PBEsol": 0.64}, "principal_values_in_HSE06_MHz": [8.29, 6.75, 6.72], "axis_of_b_in_HSE06": "0.97 -0.21 0.10"}, {"nucleus": "¹⁷O", "count": 2, "place_Å": "-0.34 1.64 -2.56", "from_the_nearest_atom_with_the_most_spin_Å": 3.22, "neighbours": "1 Si at 1.63 Å and 2 Hf at 2.13 to 2.31 Å", "spin_on_each_atom": {"HSE06": 0.014, "DD-PBE0": 0.014, "r²SCAN": 0.014, "PBEsol": 0.015}, "spin_in_its_sphere_in_HSE06": {"s": 0.001, "p": 0.004}, "isotropic_a_MHz": {"HSE06": -5.39, "DD-PBE0": -5.34, "r²SCAN": -6.08, "PBEsol": -6.3}, "core's_part_of_a_in_HSE06_MHz": 0.72, "axial_b_MHz": {"HSE06": -1.27, "DD-PBE0": -1.28, "r²SCAN": -1.43, "PBEsol": -1.27}, "principal_values_in_HSE06_MHz": [-7.92, -4.15, -4.1], "axis_of_b_in_HSE06": "0.31 -0.37 0.87", "quadrupole_coupling_eQVzz/h_MHz": {"HSE06": -3.04, "DD-PBE0": -3.04, "r²SCAN": -2.84, "PBEsol": -2.75}, "η_in_HSE06": 0.9}, {"nucleus": "¹⁷⁷Hf", "count": 2, "place_Å": "-0.38 2.91 -4.48", "from_the_nearest_atom_with_the_most_spin_Å": 5.52, "neighbours": "8 O at 2.11 to 2.31 Å", "spin_on_each_atom": {"HSE06": 0.001, "DD-PBE0": 0.001, "r²SCAN": 0.001, "PBEsol": 0.001}, "spin_in_its_sphere_in_HSE06": {"d": 0.001}, "isotropic_a_MHz": {"HSE06": 2.27, "DD-PBE0": 2.24, "r²SCAN": 2.47, "PBEsol": 3.33}, "axial_b_MHz": {"HSE06": 0.12, "DD-PBE0": 0.12, "r²SCAN": 0.12, "PBEsol": 0.15}, "principal_values_in_HSE06_MHz": [2.51, 2.17, 2.15], "axis_of_b_in_HSE06": "-0.02 -0.52 0.86"}, {"nucleus": "¹⁷O", "count": 2, "place_Å": "-1.60 2.91 -0.40", "from_the_nearest_atom_with_the_most_spin_Å": 3.49, "neighbours": "1 Si at 1.63 Å and 2 Hf at 2.12 to 2.26 Å", "spin_on_each_atom": {"HSE06": 0.003, "DD-PBE0": 0.003, "r²SCAN": 0.003, "PBEsol": 0.004}, "spin_in_its_sphere_in_HSE06": {"p": 0.002}, "isotropic_a_MHz": {"HSE06": -1.39, "DD-PBE0": -1.36, "r²SCAN": -1.39, "PBEsol": -1.86}, "core's_part_of_a_in_HSE06_MHz": 0.24, "axial_b_MHz": {"HSE06": -0.56, "DD-PBE0": -0.56, "r²SCAN": -0.6, "PBEsol": -0.59}, "principal_values_in_HSE06_MHz": [-2.51, -0.85, -0.8], "axis_of_b_in_HSE06": "-0.46 0.89 -0.04", "quadrupole_coupling_eQVzz/h_MHz": {"HSE06": -2.86, "DD-PBE0": -2.87, "r²SCAN": -2.68, "PBEsol": -2.6}, "η_in_HSE06": 0.89}], "agreement_between_methods": {"about": "Each is against HSE06. The overlap is 1 − Σ|s − s′|/Σ(|s| + |s′|) over all atoms, and is 1 where their spins are the same. The counts and the mean are over the shells above that have a principal value of 5 MHz or more in HSE06, and the mean is of the changes' sizes, in the principal value whose axis lies nearest to that of HSE06's largest. DD-PBE0 has nearly HSE06's share of exact exchange in this host, so their agreement is little test.", "DD-PBE0": {"overlap_of_the_atoms'_spins": 1.0, "shells_with_the_same_sign_of_a": "6 of 6", "same_strongest_shell": true, "mean_change_in_the_largest_principal_value_percent": 0}, "r²SCAN": {"overlap_of_the_atoms'_spins": 0.99, "shells_with_the_same_sign_of_a": "6 of 6", "same_strongest_shell": true, "mean_change_in_the_largest_principal_value_percent": 6}, "PBEsol": {"overlap_of_the_atoms'_spins": 0.96, "shells_with_the_same_sign_of_a": "6 of 6", "same_strongest_shell": true, "mean_change_in_the_largest_principal_value_percent": 8}}, "host_crystal": {"space_group": "I4_1/amd", "primitive_cell_Å": ["3.2906 3.2906 2.9854", "-3.2906 -3.2906 2.9854", "3.2906 -3.2906 -2.9854"], "supercell_matrix": [[3, 1, 1], [-1, 0, 2], [-2, -3, -2]], "nearest_image_Å": 13.7}, "run_times": ["a rough start in PBEsol or PBEsol+U, an HSE06 relaxation, and the couplings in HSE06 and then in the three other methods, in VASP (180 atoms): 10,030 s on 16 vCPUs (AMD EPYC)."]}